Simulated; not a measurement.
{"formula": "CuAuSe2", "space_group": "C2/m", "property": "relaxed structure and formation energy", "method": {"name": "r²SCAN+rVV10", "program": "dft"}, "notes": ["A learned potential took the relaxation's first steps, and DFT finished it. No distortion of lower symmetry was looked for, except any that an order of spins or orbitals brings, so the crystal may be unstable against one.", "The values with spin–orbit coupling rest on a further run, with no atom moved. All the others leave it out.", "The hull is built from a list of measured and predicted phases of these elements, in the same method. Most of those were relaxed by a learned potential and then loosely by DFT, which in a few left the potential's cell as it was.", "In our tests the cohesive energies of 22 transition metals missed by 0.4 eV per atom on average, and a compound carries its elements' errors in proportion.", "The states at the Fermi level are averaged over about 0.1 eV.", "The formation energy is relative to fcc Cu, fcc Au and trigonal Se.", "Our list of phases has no other structure of this formula, so none was compared."], "structure": {"cell": {"a": 7.837, "b": 3.558, "c": 6.188, "beta": 107.33}, "sites": [["Cu", "2a", 0, 0, 0], ["Au", "2d", 0, 0.5, 0.5], ["Se", "4i", 0.3388, 0, 0.782]], "relaxed_in": "r²SCAN+rVV10", "before_relaxation": {"source": "a calculated one from the Alexandria database", "space_group": "C2/m", "cell": {"a": 8.332, "b": 3.626, "c": 6.258, "beta": 108.09}, "sites": [["Cu", "2a", 0, 0, 0], ["Au", "2d", 0, 0.5, 0.5], ["Se", "4i", 0.3487, 0, 0.7813]]}}, "values": {"formation_energy_eV_per_atom": -0.104, "energy_above_hull_meV_per_atom": 35, "cohesive_energy_eV_per_atom": 3.44, "band_gap_eV": 0.0, "states_at_fermi_level_per_eV_per_atom": 0.21, "unenhanced_sommerfeld_coefficient_mJ_per_K2_per_mol_of_atoms": 0.49, "density_g_per_cm3": 8.44, "volume_Å3_per_atom": 20.59, "magnetic_order": "none", "formation_energy_with_spin_orbit_eV_per_atom": -0.094, "band_gap_with_spin_orbit_eV": 0.0, "states_at_fermi_level_with_spin_orbit_per_eV_per_atom": 0.22, "dimensions_of_bonding": 3, "is_polar": false, "nearest_neighbours_Å": {"Cu–Se": 2.36, "Au–Se": 2.44}, "neighbours": {"Cu": "6 Se (4 at 2.36 and 2 at 3.32 Å) [CuSe₄ square, angles 82 to 98°]", "Au": "6 Se (2 at 2.44 and 4 at 3.24 Å, the nearest two 180° apart)", "Se": "3 Cu (2 at 2.36 and 1 at 3.32 Å) and 3 Au (1 at 2.44 and 2 at 3.24 Å)"}, "shortest_distances_of_other_pairs_Å": {"Cu–Cu": 3.56, "Au–Au": 3.56, "Cu–Au": 3.57}, "lowest_mixture_of_other_formulas": [{"formula": "AuSe", "space_group": "C2/m", "share_of_atoms": 0.5, "formation_energy_eV_per_atom": -0.088, "structure_is_from": "the Materials Project"}, {"formula": "CuSe", "space_group": "P-3m1", "share_of_atoms": 0.5, "formation_energy_eV_per_atom": -0.189, "structure_is_from": "our own calculations"}], "energy_above_that_mixture_meV_per_atom": 35}, "notes_on_the_results": {"notes": ["Through its 6 Se, Cu shares edges with 6 Cu and 6 Au, and corners with 6 Au. Through its 6 Se, Au shares edges with 6 Cu and 6 Au, and corners with 6 Cu.", "The strongest bonds, judged by their lengths, form layers, but the longer bonds between those, of which the shortest is Au–Se at 3.24 Å, add up to enough for the network to count as three-dimensional. They wouldn't if all were about 0.1 Å longer, so calling it three-dimensional says little about how firmly the layers hold.", "No lower state came from starting with parallel spins.", "Its electrons could fill whole bands, but these overlap the next by at least 0.99 eV."], "on_the_method": {"known_error": "On compounds with a large volume per atom in our tests, it missed measured formation enthalpies by 0.06 eV per atom and volumes by 1.7% on average. Its competing phases and elements may have used any of our builds. Put on one zero, their energies agreed within 0.13 meV per atom in nine of ten, but about one magnetic run in fifty ended in another state."}}, "run_times": {"relaxation_and_ground_state": ["The learned potential PET-MAD, first guess at the structure, which DFT may not use (4 atoms): 14 s on 4 vCPUs (AMD EPYC).", "r²SCAN+rVV10 single point, 4 runs (4 atoms): from 8 s (120 k-points, spin-polarised) to 17 s (400 k-points, spin-polarised, light settings) on 4 vCPUs (AMD EPYC), summing to 47 s.", "r²SCAN+rVV10 relaxation, 2 runs (4 atoms): 11 s (480 k-points, 7 steps) and 33 s (2,800 k-points, 6 steps) on 16 vCPUs (AMD EPYC).", "r²SCAN+rVV10 single point with band energies (4 atoms, 576 k-points, bands at 743 k-points): 8 s on 16 vCPUs (AMD EPYC).", "r²SCAN+rVV10 single point with density of states (4 atoms, 1,920 k-points): 16 s on 16 vCPUs (AMD EPYC).", "r²SCAN+rVV10+SOC single point with density of states (4 atoms, 1,920 k-points): 43 s on 16 vCPUs (AMD EPYC).", "Together these used 34 vCPU-minutes."]}}